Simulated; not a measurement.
{"formula": "LaOF", "space_group": "P4/nmm", "property": "point defect", "of": {"defect": "C on O's site"}, "method": {"name": "HSE06 supercell at one k-point, with the atoms held where r²SCAN left them after a search in PBEsol, and corrected for its size, with a higher spin's energy counted from its closed shell's by a second code", "program": "VASP 6.6.1, with our DFT code for the band gap and the permittivities, our DFT code for the energy of a higher spin against its closed shell, and pydefect 0.10.1 for the correction", "known_error": "Only two deep acceptors' levels were checked, which were 0.06 and 0.13 eV deeper than measured. None of those checks against measurement had a state whose energy was counted from its closed shell's by a second code, as one is here."}, "notes": ["Charges from +4 to −2 were calculated, in a supercell of 48 atoms whose images lie 10.0 Å apart. There, at one mean-value k-point, away from Γ, VASP relaxed 24 defect structures with PBEsol, and then, with r²SCAN, the best at each charge that the defect held. A relaxation stops, often at its first step in the second functional, once it is predicted to gain under 4 meV more in the first or 8 meV in the second, and that gain is counted. One that runs out of steps may have up to 50 meV left. The size correction (after Kumagai and Oba) uses a static permittivity of 11.1 to 15.7 by axis.", "The remaining notes are on the crystal's structure and ground state.", "The gap in r²SCAN is typically 20 to 30% too narrow, by our tests."], "caution": "Some of these results are doubtful; see the notes after them.", "structure": {"origin_choice": 2, "cell": {"a": 4.076, "c": 5.827}, "sites": [["La", "2c", 0.25, 0.25, 0.2156], ["O", "2a", 0.75, 0.25, 0], ["F", "2b", 0.75, 0.25, 0.5]], "relaxed_in": "r²SCAN", "starting_structure": "a calculated one from the Materials Project"}, "values": {"host_band_gap_eV": 6.36, "stable_charges": null, "transition_levels": [{"charges": "+4/+2", "above_valence_band_eV": 2.75, "below_conduction_band_eV": 3.61}, {"charges": "+2/+1", "above_valence_band_eV": 3.09, "below_conduction_band_eV": 3.28}, {"charges": "+1/-1", "above_valence_band_eV": null, "below_conduction_band_eV": null}, {"charges": "-1/-2", "above_valence_band_eV": 3.88, "below_conduction_band_eV": 2.49}]}, "ground_state": {"method": "r²SCAN", "program": "our DFT code", "energy_above_hull_meV_per_atom": 0, "magnetic_order": "none"}, "notes_on_the_results": {"notes": ["VASP then ran HSE06 on seven of the defect's structures and on the perfect cell, with the atoms held. Those are the states that were stable in r²SCAN or might become so, and the hybrid hasn't tested any other charge. The valence-band top is the perfect cell's highest level, moved by r²SCAN's step from its k-point to the true top, and the gap of 6.4 eV is HSE06's by our DFT code.", "The study in r²SCAN has these doubts. The closed shell at a charge of 0 came out unstable beside a stable open one, from whose structure it wasn't started. So a lower form or spin of it may have been missed, and its energy and levels aren't settled. That charge may be the lowest in mid-gap, so the energy there isn't settled. The hybrid ran only on its structures, so a level beside a charge of 0 isn't settled here either.", "As the Fermi level rises through the gap, the defect's charge seems to go from +4 to +2, then +1, then −1, then −2. (+4/+2) lies 2.75 eV above the valence-band top and 3.61 eV below the conduction-band bottom. It takes more than one electron at once (negative U), and there the charge +3 lies 0.34 eV higher. (+2/+1) lies 3.09 eV above the valence-band top and 3.28 eV below the conduction-band bottom. (+1/−1) isn't settled, and came out 3.34 eV above the valence-band top and 3.02 eV below the conduction-band bottom. It takes more than one electron at once (negative U), and there the charge 0 lies 0.45 eV higher. (−1/−2) lies 3.88 eV above the valence-band top and 2.49 eV below the conduction-band bottom.", "At a charge of −2, it has 4 La at 2.33 Å, 4 O at 2.97 Å and 2 F at 3.03 Å, where O had 4 La at 2.39 Å, 4 O at 2.88 Å and 2 F at 2.91 Å. At a charge of −1, with one unpaired electron and 81% of the atoms' spin on one C and one La, it has 4 La at 2.28 to 2.44 Å, 4 O at 2.93 to 2.96 Å and 2 F at 2.98 to 3.02 Å, where O had 4 La at 2.39 Å, 4 O at 2.88 Å and 2 F at 2.91 Å. At a charge of +1, with one unpaired electron and 76% of the atoms' spin on one C and one O, it has 3 O at 1.40 to 2.98 Å, 3 La at 2.49 to 2.52 Å and 2 F at 3.01 Å, where O had 4 La at 2.39 Å, 4 O at 2.88 Å and 2 F at 2.91 Å (of which 1 La is now 2.62 Å away and 1 O is now 3.21 Å away), and lies 0.3 Å off the site, and one O atom has moved 1.3 Å towards the defect's site. At a charge of +2, with two unpaired electrons and 51% of the atoms' spin on one C, it has 3 O at 1.34 to 2.95 Å, 2 La at 2.56 Å and 2 F at 2.96 Å, where O had 4 La at 2.39 Å, 4 O at 2.88 Å and 2 F at 2.91 Å (of which 2 La are now 2.76 Å away and 1 O is now 3.30 Å away), and lies 0.5 Å off the site, and one O atom has moved 1.1 Å towards the defect's site. At a charge of +4, it has 2 O at 1.31 Å and 2 F at 2.83 to 3.08 Å, where O had 4 La at 2.39 Å, 4 O at 2.88 Å and 2 F at 2.91 Å (of which 4 La are now 2.65 to 3.19 Å away and 2 O are now 3.38 to 3.44 Å away), and lies 0.7 Å off the site, and 2 O atoms have moved 1.1 to 1.2 Å towards the defect's site.", "Where a closed shell's last filled and first empty orbitals lay close in energy and were at least partly localised, our DFT code relaxed it in r²SCAN both without spin and as a triplet. For the charge of +2, where they lay 0.90 eV apart, the triplet was then relaxed in VASP too, and there it lies 0.16 eV lower than the closed shell, and so takes its place. Our DFT code then ran HSE06 on both spins, each held at its own structure in r²SCAN. The higher spin's energy is VASP's for the closed shell plus our DFT code's difference, and its atoms' spins are our DFT code's, by Hirshfeld's partition. In HSE06 the triplet at +2 is 0.10 eV lower than the closed shell, and takes its place. That is too near for HSE06 to settle the spin. No state with opposed spins and no net moment was sought.", "At a charge of +3, HSE06 leaves a force of 0.7 eV/Å, net of any in the perfect cell, on an atom of a localised state that misses being stable by 0.34 eV, so that state might gain up to some tenths of an eV by relaxing.", "Much of the conduction-band bottom lies on La, whose 4f levels r²SCAN misplaces, so the defect's levels are less sure than usual.", "No charge more positive than +4 was calculated, though it may reach one, so a level may be missing. Each charge's spin was chosen in PBEsol, unless a triplet was run as above, and at a k-point that splits degenerate levels, so a higher one may be the true one. Only the nearest neighbours are listed, so longer bonds may be left out.", "HSE06 often makes so wide a gap too narrow, by a few tenths of an eV or, in the widest, by over 2 eV, so levels may lie further from one edge or both than is given, and one just inside the true gap may be missed."]}, "run_times": {"this_property": ["Our DFT code, r²SCAN single point (6 atoms, 96 k-points): 8 s on 4 vCPUs (Intel Xeon).", "Our DFT code, HSE06 single point with band energies (6 atoms, 64 k-points, bands at 4 k-points): 23 s on 16 vCPUs (AMD EPYC).", "Our DFT code, r²SCAN single point with band energies (6 atoms, 245 k-points, bands at 4 k-points): 9 s on 4 vCPUs (Intel Xeon).", "Our DFT code, r²SCAN DFPT Γ-point phonons, permittivity and Born charges with their ground state (6 atoms, 96 k-points, further k-points of its own for the field's response): 34 s on 4 vCPUs (Intel Xeon).", "pydefect, finite-size charge corrections, 34 runs: 1 to 3 s each on 4 vCPUs, summing to 72 s.", "Our DFT code, r²SCAN relaxation of a supercell's atoms, to compare its spins, 2 runs (48 atoms, 1 k-point): 62 s (2 steps) and 3.6 min (spin-polarised, 4 steps) on 4 vCPUs (Intel Xeon).", "Our DFT code, HSE06 single point of a supercell, to compare its spins, 2 runs (48 atoms, 1 k-point): 69 s and 5.7 min (spin-polarised) on 4 vCPUs (Intel Xeon).", "Its runs, timed or not, include those on the perfect crystal, and the semilocal search for the defect's structures."]}}